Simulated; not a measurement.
{"formula": "V4O5F7", "space_group": "P1", "property": "relaxed structure and formation energy", "method": {"name": "r²SCAN+U (U = 1 eV on V)", "program": "dft", "known_error": "On oxides and halides with a U in our tests, it missed measured formation enthalpies by 0.03 eV per atom and volumes by 1% on average. Its competing phases and elements may have used any of our builds. Put on one zero, their energies agreed within 0.13 meV per atom in nine of ten, but about one magnetic run in fifty ended in another state."}, "notes": ["The hull is built from a list of measured and predicted phases of these elements, in the same method. Most of those were relaxed by a learned potential and then loosely by DFT, which in a few left the potential's cell as it was.", "The energies of the metals with a U, and of O₂, F₂ and Cl₂, each have a shift that is fitted to measured formation enthalpies.", "In our tests on fluorides of Cr and Co, the method favoured the metal's higher valence by about 0.2 eV per metal atom, which bears on the energy above the hull.", "A label such as V1 counts that element's sites, in the structure's order.", "The formation energy is relative to V's fitted energy, O₂'s fitted energy and F₂'s fitted energy.", "The relaxed crystal is itself among the listed phases, one from the Materials Project.", "Its gap is called direct or indirect in the zone of the magnetic cell, which is twice as large as the crystal's primitive cell and folds its bands.", "In our tests on five chlorides and bromides, the gap in r²SCAN with a U was up to 1.5 eV too narrow. We have tested no fluoride, whose gap may be several eV too narrow.", "r²SCAN+U can choose the wrong magnetic order, or give one to a crystal that really has none.", "A U can give moments to a compound with one d electron that really has none, as it does the metal SrVO₃, and VO₂, whose ions really pair."], "caution": "Some of these results are doubtful; see the notes after them.", "structure": {"cell": {"a": 5.112, "b": 5.242, "c": 8.903, "alpha": 72.96, "beta": 89.68, "gamma": 61.26}, "sites": [["V", "1a", 0, 0, 0], ["V", "1a", 0.2183, 0.5182, 0.7651], ["V", "1a", 0.5417, 0.0157, 0.5031], ["V", "1a", 0.7772, 0.5241, 0.2591], ["O", "1a", 0.0333, 0.7993, 0.8828], ["O", "1a", 0.0864, 0.2904, 0.8549], ["O", "1a", 0.569, 0.2635, 0.3527], ["O", "1a", 0.9003, 0.7812, 0.5917], ["O", "1a", 0.9105, 0.754, 0.1815], ["F", "1a", 0.0826, 0.2499, 0.4419], ["F", "1a", 0.4145, 0.7569, 0.6757], ["F", "1a", 0.4232, 0.7543, 0.0949], ["F", "1a", 0.4573, 0.2549, 0.6412], ["F", "1a", 0.5289, 0.7626, 0.3917], ["F", "1a", 0.5767, 0.29, 0.9351], ["F", "1a", 0.9738, 0.2362, 0.1501]], "relaxed_in": "r²SCAN+U (U = 1 eV on V)", "before_relaxation": {"source": "a calculated one from the Materials Project", "space_group": "P1", "cell": {"a": 5.08, "b": 5.238, "c": 8.848, "alpha": 72.8, "beta": 89.4, "gamma": 61.17}, "sites": [["V", "1a", 0, 0, 0], ["V", "1a", 0.2128, 0.5234, 0.7615], ["V", "1a", 0.5374, 0.0184, 0.5025], ["V", "1a", 0.7765, 0.5228, 0.2593], ["O", "1a", 0.0331, 0.7967, 0.8805], ["O", "1a", 0.0801, 0.2903, 0.8535], ["O", "1a", 0.5701, 0.268, 0.35], ["O", "1a", 0.9109, 0.7765, 0.5924], ["O", "1a", 0.9168, 0.7542, 0.1808], ["F", "1a", 0.082, 0.2535, 0.4468], ["F", "1a", 0.4234, 0.7545, 0.6789], ["F", "1a", 0.4281, 0.7547, 0.0892], ["F", "1a", 0.4698, 0.2524, 0.6456], ["F", "1a", 0.5235, 0.7662, 0.3896], ["F", "1a", 0.5742, 0.2852, 0.9372], ["F", "1a", 0.9818, 0.2327, 0.1504]]}}, "values": {"formation_energy_eV_per_atom": -2.767, "energy_above_hull_meV_per_atom": 10, "band_gap_eV": 1.22, "gap_is_direct": false, "least_direct_gap_eV": 1.23, "density_g_per_cm3": 3.51, "volume_Å3_per_atom": 12.34, "magnetic_order": "antiferromagnetic", "kind_of_order_is_decided_in_this_method": true, "net_moment_μB_per_formula_unit": 0.0, "dimensions_of_bonding": 3, "is_polar": true, "nearest_neighbours_Å": {"V–O": 1.63, "V–F": 1.9}, "neighbours": {"V1 and V2": "3 O (1 at 1.64 to 1.65 and 2 at 1.89 to 1.95 Å) and 3 F at 1.91 to 2.04 Å [VO₃F₃ octahedron, uneven bonds, angles 83 to 98°]", "V3": "2 O at 1.63 and 1.67 Å (102° apart) and 4 F at 1.90 to 2.06 Å [VO₂F₄ octahedron, uneven bonds, angles 77 to 102°]", "V4": "2 O at 1.64 and 2.10 Å and 4 F at 1.90 to 1.97 Å [VO₂F₄ octahedron, uneven bonds, angles 81 to 99°]", "O1, O2, O3, O4 and O5": "2 V (1 at 1.63 to 1.67 and 1 at 1.89 to 2.10 Å) (149 to 167° apart)", "F1, F2, F3, F4, F5, F6 and F7": "2 V at 1.90 to 2.06 Å (138 to 159° apart)"}, "shortest_distances_of_other_pairs_Å": {"V–V": 3.47}, "lowest_mixture_of_other_formulas": [{"formula": "VOF2", "space_group": "Cc", "share_of_atoms": 0.75, "formation_energy_eV_per_atom": -2.88, "structure_is_from": "our own calculations"}, {"formula": "VO2F", "space_group": "Cc", "share_of_atoms": 0.25, "formation_energy_eV_per_atom": -2.469, "structure_is_from": "the Materials Project"}], "energy_above_that_mixture_meV_per_atom": 10}, "notes_on_the_results": {"notes": ["DFT reaches this structure both by itself and after a learned potential has taken the relaxation's first steps. No distortion of lower symmetry was looked for, except any that an order of spins or orbitals brings, so the crystal may be unstable against one.", "Through their 3 O and 3 F, V1 and V2 each share corners with 6 V (V–O/F–V 148 to 167°). Through their 2 O and 4 F, V3 and V4 each share corners with 6 V (V–O/F–V 138 to 159°).", "Another structure of this formula, one from the Materials Project in space group P1 too, lies 5 meV per atom below the crystal, which counts as a tie, and has nearly the same volume.", "Occupations of the d shells' natural orbitals, out of 1 for each spin, with U = 1 eV on V: V1, majority 0.92, 0.35, 0.32, 0.28, 0.23 and minority 0.30, 0.22, 0.21, 0.19, 0.09; V2, majority 0.90, 0.36, 0.33, 0.28, 0.23 and minority 0.30, 0.23, 0.20 × 2, 0.09; V3, majority 0.40, 0.36, 0.34, 0.28, 0.27 and minority 0.36, 0.32, 0.28, 0.27, 0.21; V4, majority 0.98, 0.35, 0.32, 0.26, 0.20 and minority 0.30, 0.20, 0.19 × 2, 0.08.", "The electrons with a U may settle in several states, and this is the lowest that a search found in this cell."]}, "run_times": {"relaxation_and_ground_state": ["The learned potential PET-OMat, first guess at the structure, which DFT may not use (16 atoms): 13 s on 4 vCPUs (AMD EPYC).", "r²SCAN+U single point, 38 runs (spin-polarised): from 7 s (32 atoms, 18 k-points, light settings) to 89 s (32 atoms, 128 k-points) on 16 vCPUs (AMD EPYC), summing to 11 min.", "r²SCAN+U single point, 5 runs (16 atoms, 32 k-points, light settings): from 12 s to 21 s (spin-polarised) on 4 vCPUs (AMD EPYC), summing to 87 s.", "r²SCAN+U search for the lowest filling of the orbitals, 3 runs (spin-polarised, light settings): from 24 s (16 atoms, 12 k-points) to 32 s (32 atoms, 8 k-points) on 4 vCPUs (AMD EPYC), summing to 85 s.", "r²SCAN+U relaxation, 4 runs (spin-polarised): from 25 s (16 atoms, 60 k-points, 6 steps) to 52 s (32 atoms, 30 k-points, 7 steps) on 16 vCPUs (AMD EPYC), summing to 2.5 min.", "r²SCAN+U single point with band energies, 2 runs (32 atoms, 128 k-points, spin-polarised): 55 s (bands at 21 k-points) and 76 s (bands at 68 k-points) on 16 vCPUs (AMD EPYC).", "Together these used 4.3 vCPU-hours."]}}